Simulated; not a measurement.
{"formula": "GeIrSe4", "space_group": "C2/m", "property": "orbital make-up of the electronic states", "method": {"name": "r²SCAN+rVV10, with Löwdin's projections of the states", "program": "our DFT code", "known_error": "In our tests on 61 crystals, our DFT code and VASP agreed within 0.05 eV on a centre and 1 point on a share nine times in ten, but another choice of orbitals often changes a share by 10 to 60% of itself, and typically moves a centre by 0.1 eV, or by 0.3 for an early metal's d and 0.7 for a metal's p."}, "notes": ["Our DFT code projects the states on free atoms' orbitals, made orthogonal by Löwdin's method, and our own script averages over energy, so counts and shares are approximate.", "A shell's centre is the mean energy of the middle 80% of its filled states, over all its element's atoms, and its marks are the means around their 10% and 90% points. Its count includes its share of the bonds, so a formally empty shell has one too.", "Energies are from the Fermi level, and states are counted down to −12 eV, or −17 for Ge 4s, Ge 4p and Se 4p. A shell may have gaps between its marks, so its centre is a mean and needn't be a level. Weight in a distant band can pull a mark far out, and the centre too.", "Densities of states are of both spins, and are converged to about 5%, except beside narrow peaks and in dips. Those at the Fermi level are averaged over about 0.1 eV, so beside a steep edge they take in its tail.", "The rest of the states lies in shells that aren't named, such as most elements' outer s, or in no orbital, as between the atoms. Most metals' empty p shells aren't projected on, so their neighbours' counts and shares take in part of that weight.", "These states are calculated without spin–orbit coupling, which would split Ir 5d and Se 4p."], "structure": {"cell": {"a": 11.465, "b": 3.634, "c": 6.394, "beta": 102.11}, "sites": [["Ge", "2a", 0, 0, 0], ["Ir", "2d", 0, 0.5, 0.5], ["Se", "4i", 0.119, 0, 0.3824], ["Se", "4i", 0.3743, 0, 0.137]], "relaxed_in": "r²SCAN+rVV10", "starting_structure": "a calculated one from the Alexandria database"}, "values": {"filled_shells": {"Ge 4s": {"electrons_per_atom": 1.4, "centre_eV": -8.51, "lower_mark_eV": -14.3, "upper_mark_eV": -3.4}, "Ge 4p": {"electrons_per_atom": 2.3, "centre_eV": null, "lower_mark_eV": null, "upper_mark_eV": -1.2}, "Ir 5d": {"electrons_per_atom": 7.6, "centre_eV": -2.77, "lower_mark_eV": -5.1, "upper_mark_eV": -0.6}, "Se 4p": {"electrons_per_atom": 4.3, "centre_eV": -2.95, "lower_mark_eV": -5.9, "upper_mark_eV": -0.5}}, "states_at_the_fermi_level_per_eV_per_atom": 0.78, "mean_states_per_eV_per_atom_in_ranges_from_the_fermi_level": {"−1.5 to 0 eV": 0.84, "−0.3 to 0 eV": 0.75, "0 to 0.3 eV": 0.47, "0 to 1.5 eV": 0.11}, "shares_at_the_fermi_level_percent": {"Se 4p": 72, "Ir 5d": 24, "Ge 4p": 2, "the rest": 3}, "states_at_the_fermi_level_per_eV_per_atom_of_its_element": {"Ge 4s": 0.016, "Ge 4p": 0.077, "Ir 5d": 1.11, "Se 4p": 0.84}}, "ground_state": {"method": "r²SCAN+rVV10", "program": "our DFT code", "energy_above_hull_meV_per_atom": 70, "magnetic_order": "none"}, "notes_on_the_results": {"notes": ["Part of Ge 4p lies far down, among the s bands, which pull its lower mark down to −13.5 eV, and can pull its centre too, which comes out at −5.52 eV, so neither is given as a value.", "Within 1.5 eV of the Fermi level the density of states, per eV and atom and averaged over about 0.1 eV, is highest (1.05) at −0.85 eV. Unaveraged, it is under 0.002, as in a gap or a very light band, from about +0.63 to +1.43 eV."]}, "run_times": {"this_property": ["Our DFT code, r²SCAN+rVV10 single point with density of states (6 atoms, 600 k-points, 3,971-point k-mesh for the density of states): 42 s on 16 vCPUs (AMD EPYC)."]}}